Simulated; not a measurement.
{"series": "Wet etching by HF, with 6 further water molecules: Ge(GeH₃)–GeH₃, with H or OH on the centre", "what_changes": "the number of OH groups on the centre", "about": "These values are gathered from the members' own records, and the series may have further members that aren't given here. A pair of members is compared in the methods that have both. The methods disagree on it if two put it in opposite orders, each by more than any stated margin, and it's otherwise too close to tell if one is within that margin. Signs are counted likewise. A percentage is null where the mean size is within the margin. Agreement between methods doesn't show that they're right.", "quantities": [{"quantity": "the free-energy barrier at 25 °C, in kJ/mol, as the largest rise from the separate reactants, their complex or an intermediate", "methods_and_checks": ["Each cluster is a free molecule, whose name gives the bond that breaks after a dash, or as atoms 1 and 2 of its SMILES, and one step's rate isn't a film's etch rate. The functionals' values are def2-TZVPD single points by PySCF 2.15.1, in SMD water unless another continuum is named, on B3LYP-D4's structures, which a learned potential proposed, and with B3LYP-D4's vibrations. Any CCSD(T) is Psi4 1.11's DLPNO, with MP2's correction to the basis limit and ωB97M-V's solvation. The separate reactants are the cluster alone, and the etchant with its waters, each at 1 mol/L but for water, which is pure. Every method's barrier is along the path whose top is the lowest found by ωB97M-V, though it may start from a minimum beside that path, and every method's highest free energy is on that same path, which needn't be the lowest by the other methods. These calculations missed their check against measurements. ωB97M-V's barriers are 13 kJ/mol (17%) off on average for molecules in water, and order 49 of 53 clearly different pairs rightly, but its differences are about as far off as the measured ones are large. Against films' etch rates it's 27 kJ/mol (30%) off for Si, Ge and their compounds, and 44 (54%) too low for metals' oxides. It orders only 24 of 35 clear pairs of films rightly, and wrongly makes nitride faster than silica in dilute HF, and Ge slower than Si in H₂O₂."], "members": [{"member": "GeH₂(GeH₃)–GeH₃", "note": "Direct.", "ωB97M-V": 154.5, "PBE0-D3(BJ)": 163.4, "r²SCAN-D4": 152.4, "LC-ωPBE-D3(BJ)": 168.4, "ωB97M-V in C-PCM": 166.7}, {"member": "Ge(GeH₃)(OH)₂–GeH₃", "note": "Associative.", "ωB97M-V": 125.0, "PBE0-D3(BJ)": 126.2, "r²SCAN-D4": 118.2, "LC-ωPBE-D3(BJ)": 147.0, "ωB97M-V in C-PCM": 130.8}], "agreement": {"margin": 4.0, "all methods": {"on_each_member's_sign": {"agree": 2, "disagree": 0}, "on_each_pair's_order": {"agree": 1, "disagree": 0}}, "PBE0-D3(BJ) against ωB97M-V": {"on_each_member's_sign": {"agree": 2, "disagree": 0}, "on_each_pair's_order": {"agree": 1, "disagree": 0}, "mean_difference": 5.05, "mean_absolute_difference_as_percent_of_the_mean_size": 3.6, "mean_absolute_difference_in_changes_between_members_as_percent_of_their_mean_size": 26.1}, "r²SCAN-D4 against ωB97M-V": {"on_each_member's_sign": {"agree": 2, "disagree": 0}, "on_each_pair's_order": {"agree": 1, "disagree": 0}, "mean_difference": -4.45, "mean_absolute_difference_as_percent_of_the_mean_size": 3.2, "mean_absolute_difference_in_changes_between_members_as_percent_of_their_mean_size": 15.9}, "LC-ωPBE-D3(BJ) against ωB97M-V": {"on_each_member's_sign": {"agree": 2, "disagree": 0}, "on_each_pair's_order": {"agree": 1, "disagree": 0}, "mean_difference": 18.0, "mean_absolute_difference_as_percent_of_the_mean_size": 12.8, "mean_absolute_difference_in_changes_between_members_as_percent_of_their_mean_size": 27.5}, "ωB97M-V in C-PCM against ωB97M-V": {"on_each_member's_sign": {"agree": 2, "disagree": 0}, "on_each_pair's_order": {"agree": 1, "disagree": 0}, "mean_difference": 9.0, "mean_absolute_difference_as_percent_of_the_mean_size": 6.4, "mean_absolute_difference_in_changes_between_members_as_percent_of_their_mean_size": 21.7}}}, {"quantity": "the path's highest free energy above the separate reactants at 25 °C, in kJ/mol", "methods_and_checks": ["Each cluster is a free molecule, whose name gives the bond that breaks after a dash, or as atoms 1 and 2 of its SMILES, and one step's rate isn't a film's etch rate. The functionals' values are def2-TZVPD single points by PySCF 2.15.1, in SMD water unless another continuum is named, on B3LYP-D4's structures, which a learned potential proposed, and with B3LYP-D4's vibrations. Any CCSD(T) is Psi4 1.11's DLPNO, with MP2's correction to the basis limit and ωB97M-V's solvation. The separate reactants are the cluster alone, and the etchant with its waters, each at 1 mol/L but for water, which is pure. Every method's barrier is along the path whose top is the lowest found by ωB97M-V, though it may start from a minimum beside that path, and every method's highest free energy is on that same path, which needn't be the lowest by the other methods. These calculations missed their check against measurements. ωB97M-V's barriers are 13 kJ/mol (17%) off on average for molecules in water, and order 49 of 53 clearly different pairs rightly, but its differences are about as far off as the measured ones are large. Against films' etch rates it's 27 kJ/mol (30%) off for Si, Ge and their compounds, and 44 (54%) too low for metals' oxides. It orders only 24 of 35 clear pairs of films rightly, and wrongly makes nitride faster than silica in dilute HF, and Ge slower than Si in H₂O₂."], "members": [{"member": "GeH₂(GeH₃)–GeH₃", "ωB97M-V": 154.5, "PBE0-D3(BJ)": 163.4, "r²SCAN-D4": 152.4, "LC-ωPBE-D3(BJ)": 168.4, "ωB97M-V in C-PCM": 166.7}, {"member": "Ge(GeH₃)(OH)₂–GeH₃", "ωB97M-V": 125.0, "PBE0-D3(BJ)": 126.2, "r²SCAN-D4": 118.2, "LC-ωPBE-D3(BJ)": 147.0, "ωB97M-V in C-PCM": 130.8}], "agreement": {"margin": 4.0, "all methods": {"on_each_member's_sign": {"agree": 2, "disagree": 0}, "on_each_pair's_order": {"agree": 1, "disagree": 0}}, "PBE0-D3(BJ) against ωB97M-V": {"on_each_member's_sign": {"agree": 2, "disagree": 0}, "on_each_pair's_order": {"agree": 1, "disagree": 0}, "mean_difference": 5.05, "mean_absolute_difference_as_percent_of_the_mean_size": 3.6, "mean_absolute_difference_in_changes_between_members_as_percent_of_their_mean_size": 26.1}, "r²SCAN-D4 against ωB97M-V": {"on_each_member's_sign": {"agree": 2, "disagree": 0}, "on_each_pair's_order": {"agree": 1, "disagree": 0}, "mean_difference": -4.45, "mean_absolute_difference_as_percent_of_the_mean_size": 3.2, "mean_absolute_difference_in_changes_between_members_as_percent_of_their_mean_size": 15.9}, "LC-ωPBE-D3(BJ) against ωB97M-V": {"on_each_member's_sign": {"agree": 2, "disagree": 0}, "on_each_pair's_order": {"agree": 1, "disagree": 0}, "mean_difference": 18.0, "mean_absolute_difference_as_percent_of_the_mean_size": 12.8, "mean_absolute_difference_in_changes_between_members_as_percent_of_their_mean_size": 27.5}, "ωB97M-V in C-PCM against ωB97M-V": {"on_each_member's_sign": {"agree": 2, "disagree": 0}, "on_each_pair's_order": {"agree": 1, "disagree": 0}, "mean_difference": 9.0, "mean_absolute_difference_as_percent_of_the_mean_size": 6.4, "mean_absolute_difference_in_changes_between_members_as_percent_of_their_mean_size": 21.7}}}, {"quantity": "the free energy of the whole reaction with the neutral reagent, between separate molecules with no explicit water at 25 °C, in kJ/mol", "methods_and_checks": ["Each cluster is a free molecule, whose name gives the bond that breaks after a dash, or as atoms 1 and 2 of its SMILES, and one step's rate isn't a film's etch rate. The functionals' values are def2-TZVPD single points by PySCF 2.15.1, in SMD water unless another continuum is named, on B3LYP-D4's structures, which a learned potential proposed, and with B3LYP-D4's vibrations. Any CCSD(T) is Psi4 1.11's DLPNO, with MP2's correction to the basis limit and ωB97M-V's solvation. The separate reactants are the cluster alone, and the etchant with its waters, each at 1 mol/L but for water, which is pure.", "Against eight measured equilibria, ωB97M-V's net reactions are 28 kJ/mol (109%) too favourable for the four in which HF replaces a borate's OH, and 6 (47%) off on average for the rest.", "Against the NBS tables (Wagman et al., J. Phys. Chem. Ref. Data 11, Suppl. 2, 1982), ωB97M-V in SMD hydrates a lone HF 14 kJ/mol (43%) too weakly, and a water 4 kJ/mol (16%) too strongly, which by itself makes the side with HF too high."], "members": [{"member": "GeH₂(GeH₃)–GeH₃", "ωB97M-V": -25.9, "PBE0-D3(BJ)": -11.1, "r²SCAN-D4": -23.6, "LC-ωPBE-D3(BJ)": -20.6, "CCSD(T)": -14.6, "ωB97M-V in C-PCM": -20.6}, {"member": "Ge(GeH₃)(OH)₂–GeH₃", "ωB97M-V": -57.6, "PBE0-D3(BJ)": -43.6, "r²SCAN-D4": -58.6, "LC-ωPBE-D3(BJ)": -52.6, "CCSD(T)": -48.6, "ωB97M-V in C-PCM": -55.9}], "agreement": {"margin": 4.0, "all methods": {"on_each_member's_sign": {"agree": 2, "disagree": 0}, "on_each_pair's_order": {"agree": 1, "disagree": 0}}, "PBE0-D3(BJ) against ωB97M-V": {"on_each_member's_sign": {"agree": 2, "disagree": 0}, "on_each_pair's_order": {"agree": 1, "disagree": 0}, "mean_difference": 14.4, "mean_absolute_difference_as_percent_of_the_mean_size": 34.5, "mean_absolute_difference_in_changes_between_members_as_percent_of_their_mean_size": 2.5}, "r²SCAN-D4 against ωB97M-V": {"on_each_member's_sign": {"agree": 2, "disagree": 0}, "on_each_pair's_order": {"agree": 1, "disagree": 0}, "mean_difference": 0.65, "mean_absolute_difference_as_percent_of_the_mean_size": 4.0, "mean_absolute_difference_in_changes_between_members_as_percent_of_their_mean_size": 10.4}, "LC-ωPBE-D3(BJ) against ωB97M-V": {"on_each_member's_sign": {"agree": 2, "disagree": 0}, "on_each_pair's_order": {"agree": 1, "disagree": 0}, "mean_difference": 5.15, "mean_absolute_difference_as_percent_of_the_mean_size": 12.3, "mean_absolute_difference_in_changes_between_members_as_percent_of_their_mean_size": 0.9}, "CCSD(T) against ωB97M-V": {"on_each_member's_sign": {"agree": 2, "disagree": 0}, "on_each_pair's_order": {"agree": 1, "disagree": 0}, "mean_difference": 10.1, "mean_absolute_difference_as_percent_of_the_mean_size": 24.3, "mean_absolute_difference_in_changes_between_members_as_percent_of_their_mean_size": 7.3}, "ωB97M-V in C-PCM against ωB97M-V": {"on_each_member's_sign": {"agree": 2, "disagree": 0}, "on_each_pair's_order": {"agree": 1, "disagree": 0}, "mean_difference": 3.5, "mean_absolute_difference_as_percent_of_the_mean_size": 8.4, "mean_absolute_difference_in_changes_between_members_as_percent_of_their_mean_size": 11.4}}}]}